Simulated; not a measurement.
{"material": "amorphous Zr₄₆Zn₃₀Hf₁₄Ta₁₀ oxide", "nominal_atomic_percent": {"Hf": 5.09, "O": 63.64, "Ta": 3.64, "Zn": 10.91, "Zr": 16.73}, "how_its_cells_were_made": "The learned potential PET-MAD-S 1.6 cooled 6 melts of about 101 atoms (starting temperature 3300 to 4100 K) at 72 to 91 K/ps, with its pressure corrected to DFT's, to 45% of their starting temperature, and then to 300 K in a few ps. VASP, in r²SCAN+rVV10 without spin, then relaxed each glass's atoms and volume at 0 K. Springs kept the hot anions from pairing. So fast a quench leaves more disorder than a real glass has, and the composition may really crystallise or unmix.", "cells": 6, "density": {"method": "The volume that VASP's r²SCAN+rVV10 gave after the learned potential's quench.", "known_error": "It was 4% from the measured density (root mean square) in 45 oxide glasses and dense films.", "g_per_cm3": 6.5}, "thermal_conductivity": {"method": "Calculated by the harmonic theory of Allen and Feldman, in r²SCAN+rVV10 without spin, by our plane-wave PAW DFT code. That relaxed each cell's atoms again at its volume, to 0.003 eV/Å, and found its force constants by perturbation theory, at 500 eV and Γ. They were interpolated to 4×4×4 wavevectors, with the long-ranged forces of the Born charges. A mode's diffusivity sums its couplings to the others by the heat flux, and we gave that sum's delta function a Gaussian's standard deviation of 1 to 1.1 meV, which is four spacings of the lower half of the modes. The modes have Bose–Einstein statistics, and the structure is frozen at every temperature. Anharmonicity, the long free paths of sound waves, any electrons' heat and a film's interfaces are left out.", "known_error": "It usually reads low, and it failed its check on films. For about 55 bulk oxide glasses at room temperature, it gave a median 0.8 of the measured value, and 0.65 to 1.1 for eight in ten. About a quarter of those were measured as diffusivities, which we multiplied by our own heat capacities. For 19 oxide and nitride films the median was 0.8 too, but that range was 0.5 to 1.6, and it predicted the changes between one laboratory's films no better than assuming none. In–Zn and In–Ga–Zn oxides read 0.45 to 0.75, and no oxide of Hf or Zr could be checked. Other temperatures are nearly unchecked, and the cold values can be much lower still, as Si₃N₄'s was at 100 K.", "numerical_tests": "In tests on three to fourteen oxide cells each, other k-points, a higher cutoff or HSE06 moved the value at 300 K by under 2%. Twice the atoms moved Al₂O₃'s by 2%, and SiO₂'s by −1 ± 8%. VASP's force constants, with our own sum, agreed within 3% in two cells.", "at_300_k_w_per_m_k": 0.915, "its_standard_error_over_the_cells": 0.02, "by_cell_at_300_k_w_per_m_k": {"1": 0.94, "2": 0.868, "3": 0.848, "4": 0.951, "5": 0.948, "6": 0.933}, "thermal_diffusivity_at_300_k_mm2_per_s": 0.354, "by_temperature_w_per_m_k": {"100 K": 0.452, "150 K": 0.631, "200 K": 0.761, "250 K": 0.851, "300 K": 0.915, "400 K": 0.993, "500 K": 1.04, "600 K": 1.06}}, "minimum_thermal_conductivity": {"method": "Cahill and Pohl's formula, for comparison, with the speeds of sound from Voigt's averages of VASP's r²SCAN+rVV10 elastic constants. For those a learned potential proposed how the ions follow a strain.", "known_error": "For about 75 oxides and nitrides, the value at 300 K was a median 1.0 times the measured one, and 0.7 to 1.6 for eight in ten. Such cells' Young's moduli average about a fifth under the measured ones, so the speeds are probably a tenth low.", "longitudinal_and_transverse_speeds_km_per_s": [5.22, 2.67], "at_300_k_w_per_m_k": 0.97, "at_high_temperature_w_per_m_k": 1.1}, "thermodynamics": {"method": "Our harmonic sums over the same r²SCAN+rVV10 modes of our DFT code, at constant volume.", "known_error": "They weren't checked against measurements. They leave out anharmonicity, expansion, the glass transition and the configurational entropy.", "heat_capacity_j_per_g_k": {"100 K": 0.168, "150 K": 0.252, "200 K": 0.316, "250 K": 0.363, "300 K": 0.398, "400 K": 0.441, "500 K": 0.465, "600 K": 0.479}, "vibrational_entropy_at_300_k_j_per_k_and_mole_of_atoms": 20.5, "zero_point_energy_mev_per_atom": 65.7}, "vibrations": {"method": "Our sums over the same harmonic r²SCAN+rVV10 modes and Allen–Feldman diffusivities of our DFT code, with the cells pooled. A participation ratio is 1 where all atoms share a mode's energy equally.", "known_error": "They weren't checked against measurements. In four cells of various glasses, VASP's wavenumbers agreed within about 5 cm⁻¹ (root mean square). So small a cell describes the lowest band poorly, and overstates a localised mode's participation ratio.", "columns": ["per cent of the modes", "their mean diffusivity in mm²/s", "per cent of the conductivity at 300 K", "their mean participation ratio at Γ", "per cent of the infrared intensity at Γ, by the Born charges of every cell"], "by_wavenumber_per_cm": {"0 to 50": [1.6, 0.856, 5.1, 0.15, 0.1], "50 to 100": [7.7, 0.461, 12.9, 0.25, 0.9], "100 to 150": [10.4, 0.403, 14.9, 0.3, 1.8], "150 to 200": [9.3, 0.4, 12.9, 0.37, 3.9], "200 to 250": [8.9, 0.356, 10.5, 0.41, 6.7], "250 to 300": [8.3, 0.319, 8.4, 0.41, 10.9], "300 to 350": [7.5, 0.306, 6.9, 0.4, 14.0], "350 to 400": [7.1, 0.307, 6.2, 0.35, 15.6], "400 to 450": [7.0, 0.311, 5.7, 0.34, 12.0], "450 to 500": [6.7, 0.292, 4.8, 0.33, 9.8], "500 to 550": [6.4, 0.272, 3.9, 0.29, 7.9], "550 to 600": [5.0, 0.262, 2.7, 0.26, 5.7], "600 to 650": [3.8, 0.263, 1.8, 0.24, 3.9], "650 to 700": [3.6, 0.263, 1.5, 0.22, 2.2], "700 to 750": [2.9, 0.262, 1.1, 0.21, 1.9], "750 to 800": [2.0, 0.185, 0.5, 0.14, 1.0], "800 to 850": [1.1, 0.087, 0.1, 0.07, 0.9], "850 to 900": [0.5, 0.043, 0.0, 0.04, 0.5], "900 to 950": [0.2, 0.028, 0.0, 0.03, 0.2]}}, "dielectric_response": {"method": "Perturbation theory in r²SCAN+rVV10 by our DFT code, on a shifted 2×2×2 mesh, with the ions' part from the harmonic modes at Γ. One soft mode can dominate that part in a cell, so these are medians over every cell.", "known_error": "These weren't themselves checked against measurements. In 356 oxide cells both constants were a median 2% above those of a method in VASP, whose static constant erred by about 25% against measured oxides. That one was 1.6 to 1.8 times too high for five of nine films with much La or Zr, and only 0.4 to 0.6 of the four highest measured constants, those of Nb₂O₅, SrTa₂O₆, LaLuO₃ and a bismuth borate.", "electronic_dielectric_constant": 4.5, "static_dielectric_constant": 21.6, "mean_born_charges_e": {"Hf": 5.12, "O": -2.48, "Ta": 5.99, "Zn": 2.24, "Zr": 5.16}}, "run_times": ["r²SCAN+rVV10 relaxation, perturbation theory with a field and Allen–Feldman sums in our DFT code, 6 runs (98 to 102 atoms): 521 to 734 s each on 16 vCPUs (AMD EPYC)."]}